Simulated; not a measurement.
{"formula": "Ba2Nb2O7", "space_group": "Cmc2_1", "property": "point defect", "of": {"defect": "K on Ba's site", "site": ["Ba", "4a", 0, 0.0514, 0]}, "method": {"name": "r²SCAN supercell at one k-point, searched from several starting structures in PBEsol, corrected for its size, and set against HSE06's band edges", "program": "VASP 6.6.1, with our DFT code for the band edges and the permittivity, and pydefect 0.10.1 for the correction", "known_error": "Twenty-four acceptors' levels were 0.26 eV from measured ones on average, and mostly too deep, and localised holes were up to 0.8 eV too deep; formation energies were 0.5 eV off for Schottky and Frenkel pairs, nearly all in halides, and a like calculation of neutral oxygen vacancies was 0.8 eV off."}, "notes": ["Charges from +1 to −1 were calculated, in a supercell of 88 atoms whose images lie 10.0 Å apart. There, at one mean-value k-point, away from Γ, VASP relaxed eleven defect structures with PBEsol, and then, with r²SCAN, the best at each charge that the defect held. A relaxation stops, often at its first step in the second functional, once it is predicted to gain under 4 meV more in the first or 8 meV in the second, and that gain is counted. One that runs out of steps may have up to 50 meV left. The size correction (after Kumagai and Oba) uses a static permittivity of 25 to 195 by axis. Of two sites it is on the one that is lowest at a charge of −1, by 0.20 eV in PBEsol. Its other charges were started only there, and on another site its levels may differ.", "This K has no valence electron left to give once the defect's charge is −1, so at +1 the further holes are on the host's atoms. Only the nearest neighbours are listed, so longer bonds may be left out. In such a compound of Nb, HSE06's gap may be too wide as well as too narrow, and the levels' depths err with it. The edges' error also passes into the formation energies of charged states, and of those with a shallow or localised carrier.", "The remaining notes are on the crystal's structure and ground state.", "In a wide-gap oxide of Ti, V, Nb, Ta, Mo or W, the gap in r²SCAN is typically 0 to 15% below the measured edge of absorption, by our tests."], "caution": "Some of these results are doubtful; see the notes after them.", "values": {"host_band_gap_eV": 4.26, "stable_charges": [1, 0, -1], "transition_levels": [{"charges": "+1/0", "above_valence_band_eV": null, "below_conduction_band_eV": null}, {"charges": "0/-1", "above_valence_band_eV": null, "below_conduction_band_eV": null}], "formation_energy_with_fermi_level_at_valence_band_top_eV": {"+1": 1.21, "0": null, "-1": 2.4}, "formation_energy_with_fermi_level_in_mid_gap_eV": 0.27, "growth_for_these_energies": {"favours_the_defect": "most", "chemical_potentials_from_elements_at_0_K_eV": {"K": -2.77, "Ba": -5.86}, "in_equilibrium_with": ["the phases into which the crystal would decompose, in its place", "O₂ gas at 1000 K and 1 bar", "solid BaNb₂O₆ from the Materials Project", "solid Ba₅Nb₄O₁₅ from the Materials Project", "solid KNbO₃ from the Materials Project"]}, "unpaired_electrons": {"+1": 0, "0": 1, "-1": 0}}, "structure": {"cell": {"a": 4.018, "b": 27.277, "c": 6.019}, "sites": [["Ba", "4a", 0, 0.0514, 0], ["Ba", "4a", 0, 0.2008, 0.4276], ["Nb", "4a", 0, 0.3364, 0.451], ["Nb", "4a", 0, 0.4389, 0.9934], ["O", "4a", 0, 0.0531, 0.5242], ["O", "4a", 0, 0.1527, 0.9833], ["O", "4a", 0, 0.2873, 0.6632], ["O", "4a", 0, 0.2968, 0.2116], ["O", "4a", 0, 0.3906, 0.7828], ["O", "4a", 0, 0.403, 0.2788], ["O", "4a", 0, 0.4941, 0.7899]], "relaxed_in": "r²SCAN", "starting_structure": "a guess, made by putting other elements into another crystal's structure, and relaxing or resizing it with learned potentials"}, "ground_state": {"method": "r²SCAN", "program": "our DFT code", "energy_above_hull_meV_per_atom": 10, "magnetic_order": "none"}, "notes_on_the_results": {"notes": ["Aligned by the mean electrostatic potential, HSE06's valence-band top lies 0.73 eV below r²SCAN's, and its conduction-band bottom 0.30 eV above r²SCAN's, whose gap is 3.23 eV with the supercell's settings. Unless it is said below, a deep level stays put while those edges move, so its depth changes by that edge's shift.", "The charges' crossing (+1/−1) lies 0.59 eV above the valence-band top.", "At a charge of −1, it has 12 O at 2.74 to 3.17 Å, where Ba had 12 O at 2.71 to 3.16 Å. At a charge of +1, it has 12 O at 2.67 to 3.20 Å, where Ba had 12 O at 2.71 to 3.16 Å, and one O atom has moved 1.2 Å off its site, and two O have formed a bond of 1.51 Å. At a charge of 0 the defect has the localised hole. 67% of its orbital is on one O, with 19% in all on two more O nearby. The first O's 2 bonds to Nb, of 2.02 Å, lengthen by 0.12 Å, its bond to K, of 2.79 Å, lengthens by 0.08 Å, and its bond to Ba, of 2.95 Å, lengthens by 0.15 Å.", "These energies put the crystal 10 meV per atom above its competing phases of other formulas, which is within the functional's error, so it is taken as level with them, which narrows the chemical potentials' range or fixes them.", "The following capture's numbers are only for information, and aren't settled, since the energy of one of its two charges isn't. At a charge of 0 the defect can capture an electron from the conduction-band bottom, which frees 3.44 eV. The atoms then move, by 4.1 amu^½ Å in mass-weighted distance, and give 1.25 eV to phonons, so the emission peaks at 2.18 eV. Of that relaxation, 0.33 eV is the correction for the cell's size, mostly for the ions' polarisation beyond it. The motion and its forces are only those within the cell. By the forces that set off that motion, the phonons' mean energy is 52 meV, and so the Huang–Rhys factor is 24. That makes the band 0.60 eV wide at half its height in the cold, and 0.69 eV at 300 K. The two states' parabolas cross 0.95 eV up, which is the classical barrier to capture without light. Any error in HSE06's gap passes into these energies.", "A hole traps itself beside it by 0.82 eV, and in the perfect crystal by 0.69 eV, so the defect hardly binds it, and the energy and levels at a charge of 0 aren't counted.", "These numbers aren't settled, and are only for information. With the Fermi level at the valence-band top, the formation energy came out at 1.58 eV at a charge of 0. A localised carrier's energy is from an orbital of the distorted cell without it, and moves with its band edge from r²SCAN to HSE06. Counted from the valence-band top, the runs put the level (+1/0) at 0.36 eV and the level (0/−1) at 0.82 eV.", "O₂ is taken as no richer than at 1000 K and 1 bar, and all else is at 0 K. With the Fermi level less than 1.86 eV below the conduction-band bottom its energy is below zero, so it would form until it had pushed the Fermi level back."]}, "run_times": {"this_property": ["Our DFT code, r²SCAN single point (22 atoms, 40 k-points): 19 s on 4 vCPUs (AMD EPYC).", "Our DFT code, HSE06 single point (22 atoms, 36 k-points): 82 s on 16 vCPUs (AMD EPYC).", "Our DFT code, r²SCAN single point with band energies (22 atoms, 100 k-points, bands at 4 k-points): 35 s on 4 vCPUs (AMD EPYC).", "Our DFT code, r²SCAN DFPT Γ-point phonons, permittivity and Born charges with their ground state (22 atoms, 40 k-points, further k-points of its own for the field's response): 1.8 min on 16 vCPUs (AMD EPYC).", "Our DFT code, r²SCAN DFPT Γ-point phonons with their ground state (22 atoms, 120 k-points): 3.3 min on 16 vCPUs (AMD EPYC).", "pydefect, finite-size charge corrections, 19 runs: 2 to 4 s each on 4 vCPUs, summing to 56 s.", "Its runs, timed or not, include those on the perfect crystal, and any on an element, but not those behind its hull of competing phases."]}}